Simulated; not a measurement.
{"series": "Core levels after adsorption of CH3 on bare silicides and aluminides", "what_changes": "the compound", "about": "These values are gathered from the members' own records, and the series may have further members that aren't given here. A pair of members is compared in the methods that have both. The methods disagree on it if two put it in opposite orders, each by more than any stated margin, and it's otherwise too close to tell if one is within that margin. Signs are counted likewise. A percentage is null where the mean size is within the margin. Agreement between methods doesn't show that they're right.", "quantities": [{"quantity": "C 1s binding energy from the Fermi level, in eV", "methods_and_checks": ["Plane-wave PAW DFT in VASP 6.6.1, as the difference of total energies with and without a core hole, corrected on a surface for the hole's periodic images. Each functional takes the same structure, which r²SCAN+rVV10 in our DFT code relaxed, mostly from a learned potential's proposal. Each element's binding energies are tied to one measured line, so the functionals' agreement on their size shows little, and it's their changes between members that test them. The runs have a frozen core, and on our test molecules r²SCAN's 2p shifts of Al, Si, P and S were on average 6 to 7% larger than all-electron PySCF's, by up to 0.6 eV, and some metals' were off by as large a share or more. A small shift whose initial- and final-state parts nearly cancel can be off by a larger one. A member with unlike atoms of an element gives the sort that its note names. Unless the quantity names an element, that atom can be of another element from one member to the next, as the one that binds comes first. Outside metals each face has its own zero, its vacuum level, so a change of binding energy between faces includes that of their potentials, and spectra wouldn't show it as it stands. Members can differ in their site and coverage, and their own records have the known errors."], "members": [{"member": "bare C54-TiSi₂(001)", "note": "1s of C in CH3, bonded to 3 H, and to Si of the surface; its sort is unchecked against measurements", "r²SCAN": 284.32, "RPBE": 284.32, "PBEsol": 284.34}, {"member": "bare CoSi₂(111), ending in a Si–Co–Si trilayer", "note": "1s of C in CH3, bonded to 3 H, and to Si of the surface; its sort is unchecked against measurements", "r²SCAN": 283.17, "RPBE": 283.27, "PBEsol": 283.29}, {"member": "bare NiAl(110)", "note": "1s of C in CH3, bonded to 3 H, and to Al and 2 Ni of the surface; its sort is unchecked against measurements", "r²SCAN": 284.04, "RPBE": 284.11, "PBEsol": 284.18}, {"member": "bare RuAl(110)", "note": "1s of C in CH3, bonded to 3 H, and to Al and 2 Ru of the surface; its sort is unchecked against measurements", "r²SCAN": 284.09, "RPBE": 284.14, "PBEsol": 284.2}], "agreement": {"margin": 0.1, "all methods": {"on_each_member's_sign": {"agree": 4, "disagree": 0}, "on_each_pair's_order": {"agree": 5, "disagree": 0, "too_close_to_tell": 1}}, "RPBE against r²SCAN": {"on_each_member's_sign": {"agree": 4, "disagree": 0}, "on_each_pair's_order": {"agree": 5, "disagree": 0, "too_close_to_tell": 1}, "mean_difference": 0.055, "mean_absolute_difference_as_percent_of_the_mean_size": 0.0, "mean_absolute_difference_in_changes_between_members_as_percent_of_their_mean_size": 9.1}, "PBEsol against r²SCAN": {"on_each_member's_sign": {"agree": 4, "disagree": 0}, "on_each_pair's_order": {"agree": 5, "disagree": 0, "too_close_to_tell": 1}, "mean_difference": 0.0975, "mean_absolute_difference_as_percent_of_the_mean_size": 0.0, "mean_absolute_difference_in_changes_between_members_as_percent_of_their_mean_size": 10.6}}}, {"quantity": "shift from the substrate's own line, of a surface atom that the species has changed, in eV", "methods_and_checks": ["Plane-wave PAW DFT in VASP 6.6.1, as the difference of total energies with and without a core hole, corrected on a surface for the hole's periodic images. Each functional takes the same structure, which r²SCAN+rVV10 in our DFT code relaxed, mostly from a learned potential's proposal. Each element's binding energies are tied to one measured line, so the functionals' agreement on their size shows little, and it's their changes between members that test them. The runs have a frozen core, and on our test molecules r²SCAN's 2p shifts of Al, Si, P and S were on average 6 to 7% larger than all-electron PySCF's, by up to 0.6 eV, and some metals' were off by as large a share or more. A small shift whose initial- and final-state parts nearly cancel can be off by a larger one. A member with unlike atoms of an element gives the sort that its note names. Unless the quantity names an element, that atom can be of another element from one member to the next, as the one that binds comes first. Outside metals each face has its own zero, its vacuum level, so a change of binding energy between faces includes that of their potentials, and spectra wouldn't show it as it stands. Members can differ in their site and coverage, and their own records have the known errors."], "members": [{"member": "bare C54-TiSi₂(001)", "note": "2p3/2 of surface Si bonded to 2 Si and 4 Ti, and to C of the species; its sort is unchecked against measurements", "r²SCAN": 0.42, "RPBE": 0.4, "PBEsol": 0.4}, {"member": "bare CoSi₂(111), ending in a Si–Co–Si trilayer", "note": "2p3/2 of surface Si bonded to 3 Co and 3 Si, and to C of the species; its sort is unchecked against measurements", "r²SCAN": -0.44, "RPBE": -0.43, "PBEsol": -0.41}, {"member": "bare NiAl(110)", "note": "2p3/2 of surface Ni bonded to 6 Al and 4 Ni, and to C of the species; its sort is unchecked against measurements", "r²SCAN": -0.32, "RPBE": -0.31, "PBEsol": -0.3}, {"member": "bare RuAl(110)", "note": "3d5/2 of surface Ru bonded to 6 Al and 4 Ru, and to C of the species; its sort is unchecked against measurements", "r²SCAN": 0.09, "RPBE": 0.08, "PBEsol": 0.09}], "agreement": {"margin": 0.1, "all methods": {"on_each_member's_sign": {"agree": 3, "disagree": 0, "too_close_to_tell": 1}, "on_each_pair's_order": {"agree": 6, "disagree": 0}}, "RPBE against r²SCAN": {"on_each_member's_sign": {"agree": 3, "disagree": 0, "too_close_to_tell": 1}, "on_each_pair's_order": {"agree": 6, "disagree": 0}, "mean_difference": -0.0025, "mean_absolute_difference_as_percent_of_the_mean_size": 3.9, "mean_absolute_difference_in_changes_between_members_as_percent_of_their_mean_size": 3.7}, "PBEsol against r²SCAN": {"on_each_member's_sign": {"agree": 3, "disagree": 0, "too_close_to_tell": 1}, "on_each_pair's_order": {"agree": 6, "disagree": 0}, "mean_difference": 0.0075, "mean_absolute_difference_as_percent_of_the_mean_size": 5.5, "mean_absolute_difference_in_changes_between_members_as_percent_of_their_mean_size": 5.7}}}]}